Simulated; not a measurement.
{"formula": "La2Ag4Ga3Sn", "space_group": "P-4m2", "property": "electric field gradients and quadrupole couplings", "method": {"name": "r²SCAN", "program": "dft", "known_error": "In our tests on 74 crystals, 83 quadrupole couplings of various elements lay typically 10% from the measured ones, and within 25% four times in five, though small ones can be far off."}, "notes": ["The gradients are for atoms at rest. Vzz is the tensor's principal value of largest size. A coupling is the size of eQVzz/h, for the isotope's tabulated quadrupole moment Q (Stone, IAEA, INDC(NDS)-0833, 2021). A site's number counts its element's sites in the structure's order.", "Spin–orbit coupling is left out, which can move the gradients at and beside Sn. In our tests it moved some heavy elements' by next to nothing, and Bi's in Bi₂Se₃ by over half."], "caution": "Some of these results are doubtful; see the notes after them.", "structure": {"cell": {"a": 4.455, "c": 11.072}, "sites": [["La", "2g", 0, 0.5, 0.24], ["Ag", "1a", 0, 0, 0], ["Ag", "1b", 0.5, 0.5, 0], ["Ag", "2g", 0, 0.5, 0.6442], ["Ga", "1c", 0.5, 0.5, 0.5], ["Ga", "2g", 0, 0.5, 0.873], ["Sn", "1d", 0, 0, 0.5]], "relaxed_in": "r²SCAN", "starting_structure": "a calculated one from the Alexandria database"}, "values": {"sites": {"La": {"Vzz_1e21_V_per_m2": 4.98, "asymmetry": 0.35, "isotope": "139La", "quadrupole_coupling_size_MHz": 24.8, "highest_NQR_line_MHz": 5.25}, "Ag1": {"Vzz_1e21_V_per_m2": -1.78, "asymmetry": 0.0}, "Ag2": {"Vzz_1e21_V_per_m2": -1.39, "asymmetry": 0.0}, "Ag3": {"Vzz_1e21_V_per_m2": 1.04, "asymmetry": 0.98}, "Ga1": {"Vzz_1e21_V_per_m2": -6.42, "asymmetry": 0.0, "Vzz_axis": "along c", "isotope": "69Ga", "quadrupole_coupling_size_MHz": 26.5, "highest_NQR_line_MHz": 13.3}, "Ga2": {"Vzz_1e21_V_per_m2": 1.01, "asymmetry": 0.23, "Vzz_axis": "along c (towards a neighbouring Ag)", "isotope": "69Ga", "quadrupole_coupling_size_MHz": 4.18, "highest_NQR_line_MHz": 2.11}, "Sn": {"Vzz_1e21_V_per_m2": -14.3, "asymmetry": 0.0}}}, "ground_state": {"method": "r²SCAN", "program": "dft", "energy_above_hull_meV_per_atom": 85, "magnetic_order": "none"}, "notes_on_the_results": {"notes": ["At Ga2, a coarser mesh of k-points changes the gradient by 5%.", "By Löwdin's projections, Ga1's p orbital along the axis of Vzz holds 0.96 electrons, and the two across it 0.71 each on average; Ga2's p orbital along the axis of Vzz holds 0.87 electrons, and the two across it 0.91 each on average. These counts move charge from anions to cations, so they compare only between sites with like neighbours, and to about 0.03 electron. In our tests such counts followed large changes of a gradient, but not always those of about 10%.", "At La, Ag1, Ag2, Ag3 and Sn, a coarser mesh of k-points may change the gradient by up to a quarter, or by 0.04 × 10²¹ V/m² where it is small.", "Where the asymmetry is near 1, Vzz's sign and axis say little."]}, "run_times": {"this_property": ["r²SCAN single point with electric field gradients (10 atoms, 1,690 k-points): 52 s on 16 vCPUs (Intel Xeon).", "r²SCAN single point with electric field gradients (10 atoms, 784 k-points): 1.8 min on 4 vCPUs (Intel Xeon).", "r²SCAN single point (10 atoms, 384 k-points): 84 s on 4 vCPUs (Intel Xeon).", "Together these used 27 vCPU-minutes."]}}